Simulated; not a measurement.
{"formula": "Sr3(PO4)2", "space_group": "R-3m", "property": "point defect", "of": {"defect": "S on O's site", "site": ["O", "6c", 0, 0, 0.3294]}, "method": {"name": "r²SCAN supercell at one k-point, searched from several starting structures in PBEsol, corrected for its size, and set against HSE06's band edges", "program": "VASP 6.6.1, with our DFT code for the band edges and the permittivity, and pydefect 0.10.1 for the correction", "known_error": "This sort of defect wasn't checked systematically, but donors' levels deeper than 0.1 eV were 0.4 eV from measured ones on average, and anion vacancies' 0.6 eV; formation energies were 0.5 eV off for Schottky and Frenkel pairs, nearly all in halides, and a like calculation of neutral oxygen vacancies was 0.8 eV off."}, "notes": ["An electron that might trap itself beside it wasn't sought. Only the nearest neighbours are listed, so longer bonds may be left out. HSE06 often makes so wide a gap too narrow, by a few tenths of an eV or, in the widest, by over 2 eV, so levels may lie further from one edge or both than is given, and one just inside the true gap may be missed. The edges' error also passes into the formation energies of charged states, and of those with a shallow or localised carrier.", "The remaining notes are on the crystal's structure and ground state.", "The gap in r²SCAN is typically 20 to 30% too narrow, by our tests."], "values": {"host_band_gap_eV": 7.44, "stable_charges": [2, 0, -2], "transition_levels": [{"charges": "+2/0", "above_valence_band_eV": 1.57, "below_conduction_band_eV": 5.87}, {"charges": "0/-2", "above_valence_band_eV": 6.3, "below_conduction_band_eV": 1.14}], "formation_energy_with_fermi_level_at_valence_band_top_eV": {"+2": -1.84, "+1": -0.15, "0": 1.3, "-1": 8.39, "-2": 13.9}, "formation_energy_with_fermi_level_in_mid_gap_eV": 1.3, "growth_for_these_energies": {"favours_the_defect": "most", "chemical_potentials_from_elements_at_0_K_eV": {"S": -0.75, "O": -3.51}, "in_equilibrium_with": ["solid Sr₂P₂O₇ from the Materials Project", "solid Sr₁₀(PO₄)₆S from the Materials Project"]}, "capture_of_a_carrier": {"charge_before": 2, "captures": "electron", "zero_phonon_line_eV": 5.75, "relaxation_energy_eV": 3.04, "mean_phonon_energy_meV": 64, "huang_rhys_factor": 47.3, "classical_barrier_to_nonradiative_capture_eV": 0.6, "emission_peak_if_radiative_eV": 2.71, "emission_width_at_300_K_eV": 1.13}}, "structure": {"cell": {"a": 5.391, "c": 19.821}, "sites": [["Sr", "3a", 0, 0, 0], ["Sr", "6c", 0, 0, 0.2066], ["P", "6c", 0, 0, 0.4067], ["O", "6c", 0, 0, 0.3294], ["O", "18h", 0.156, 0.844, 0.5668]], "relaxed_in": "r²SCAN", "starting_structure": "a measured one from the Crystallography Open Database"}, "ground_state": {"method": "r²SCAN", "program": "our DFT code", "energy_above_hull_meV_per_atom": 0, "magnetic_order": "none"}, "notes_on_the_results": {"notes": ["Charges from +2 to −2 were calculated, in a supercell of 78 atoms whose images lie 10.6 Å apart. There, at one mean-value k-point, away from Γ, VASP relaxed 18 defect structures with PBEsol, and then, with r²SCAN, the best at each charge that the defect held. A relaxation stops, often at its first step in the second functional, once it is predicted to gain under 4 meV more in the first or 8 meV in the second, and that gain is counted. One that runs out of steps may have up to 50 meV left. The size correction (after Kumagai and Oba) uses a static permittivity of 8.3 to 19.8 by axis. Of two sites it is on the one that is lowest at a charge of 0, by 0.28 eV in PBEsol. Its other charges were started only there, and on another site its levels may differ.", "Aligned by the mean electrostatic potential, HSE06's valence-band top lies 0.83 eV below r²SCAN's, and its conduction-band bottom 0.17 eV above r²SCAN's, whose gap is 6.44 eV with the supercell's settings. Unless it is said below, a deep level stays put while those edges move, so its depth changes by that edge's shift.", "The level (+2/0) takes more than one electron at once (negative U), and there the charge +1 lies 0.12 eV higher. The level (0/−2) takes more than one electron at once (negative U), and there the charge −1 lies 0.78 eV higher.", "At a charge of 0, it has 1 P at 1.98 Å and 1 Sr at 2.62 Å, where O had 1 P at 1.53 Å and 1 Sr at 2.44 Å. At a charge of +2, it has 1 O at 1.73 Å and 1 P at 2.09 Å, where O had 1 P at 1.53 Å, and lies 0.7 Å off the site, and one O atom has moved 0.8 Å towards the defect's site. At a charge of −2, it has 4 Sr at 2.62 to 2.87 Å, 3 O at 2.92 Å and 1 P at 2.97 Å, where O had 1 P at 1.53 Å, 1 Sr at 2.44 Å and 3 O at 2.52 Å, and one P atom has moved 1.3 Å away from the defect's site.", "At a charge of +2 the defect can capture an electron from the conduction-band bottom, which frees 5.75 eV. The atoms then move, by 4.2 amu^½ Å in mass-weighted distance, and give 3.04 eV to phonons, so the emission peaks at 2.71 eV. Of that relaxation, 0.58 eV is the correction for the cell's size, mostly for the ions' polarisation beyond it. The motion and its forces are only those within the cell. By the forces that set off that motion, the phonons' mean energy is 64 meV, and so the Huang–Rhys factor is 47. That makes the band 1.04 eV wide at half its height in the cold, and 1.13 eV at 300 K. The two states' parabolas cross 0.60 eV up, which is the classical barrier to capture without light. Any error in HSE06's gap passes into these energies. This capture is at the level (+2/+1), 1.69 eV above the valence-band top and 5.75 eV below the conduction-band bottom. That isn't among the levels above, since the state at a charge of +1 misses being stable by 0.12 eV where it comes nearest. In that state, with one unpaired electron and 83% of the atoms' spin on one S and one O, it has 1 P at 2.04 Å and 1 Sr at 2.70 Å, where O had 1 P at 1.53 Å and 1 Sr at 2.44 Å, and lies 0.3 Å off the site. Stiff modes rule the phonons' mean energy, so the Huang–Rhys factor is a lower bound. The electron is taken from its band's edge, though by this method it first traps itself in this crystal, by 0.70 eV, which would lower the zero-phonon line by as much. In our tests in GaN, this method's emission peaks were 0.15 to 0.9 eV too low.", "O₂ is taken as no richer than at 1000 K and 1 bar, and all else is at 0 K. With the Fermi level less than 0.92 eV above the valence-band top, or less than 0.49 eV below the conduction-band bottom, its energy is below zero, so it would form until it had pushed the Fermi level back."]}, "run_times": {"this_property": ["Our DFT code, r²SCAN single point (13 atoms, 108 k-points): 6 s on 4 vCPUs (AMD EPYC).", "Our DFT code, HSE06 single point with band energies (13 atoms, 36 k-points, bands at 3 k-points): 30 s on 16 vCPUs (AMD EPYC).", "Our DFT code, r²SCAN single point with band energies (13 atoms, 128 k-points, bands at 4 k-points): 10 s on 4 vCPUs (AMD EPYC).", "Our DFT code, r²SCAN DFPT Γ-point phonons, permittivity and Born charges with their ground state (13 atoms, 108 k-points, further k-points of its own for the field's response): 18 s on 16 vCPUs (AMD EPYC).", "pydefect, finite-size charge corrections, 19 runs: 2 to 3 s each on 4 vCPUs (AMD EPYC), summing to 49 s.", "Its runs, timed or not, include those on the perfect crystal, and any on an element, but not those behind its hull of competing phases."]}}